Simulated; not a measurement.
{"formula": "NiCu", "space_group": "P4/nmm", "property": "electric field gradients and quadrupole couplings", "method": {"name": "r²SCAN", "program": "our DFT code", "known_error": "In our tests on 74 crystals, none a known magnet or with a U, 83 quadrupole couplings lay typically 10% from the measured ones, but small ones can be far off, and in four salts with nearly degenerate d orbitals Fe's Mössbauer splittings were mostly 1.6 to 3 times too large."}, "notes": ["The gradients are for atoms at rest. Vzz is the tensor's principal value of largest size. A coupling is the size of eQVzz/h, for the isotope's tabulated quadrupole moment Q (Stone, IAEA, INDC(NDS)-0833, 2021).", "The gradient at Ni is less sure than the known error says. In our repeats of gradients over 0.3 × 10²¹ V/m² that passed our other checks, our DFT code's and VASP's sizes differed by over a quarter at 17 of 48 sites of Ni and 12 of 44 of Ir, against 4% of all others.", "The gradients are those of the magnetic state, whose order, uneven filling of the orbitals or slight distortion can give a site a gradient or an asymmetry that the structure's symmetry forbids. Where it makes a site's atoms differ, the largest is given. An NQR line leaves out the hyperfine field of that order, which would split it.", "The remaining notes are on the crystal's structure and ground state.", "r²SCAN can give a metal moments that are too large, or that the real one lacks, and can choose the wrong order."], "caution": "Some of these results are doubtful; see the notes after them.", "values": {"sites": {"Ni": {"Vzz_1e21_V_per_m2": 0.38, "asymmetry": 0.0, "isotope": "61Ni", "quadrupole_coupling_size_MHz": 1.47, "highest_NQR_line_MHz": 0.735}, "Cu": {"Vzz_1e21_V_per_m2": -0.09, "asymmetry": 0.0, "Vzz_axis": "along c", "isotope": "63Cu", "quadrupole_coupling_size_MHz": 0.482, "highest_NQR_line_MHz": 0.241}}}, "structure": {"origin_choice": 2, "cell": {"a": 2.489, "c": 7.073}, "sites": [["Ni", "2c", 0.25, 0.25, 0.1176], ["Cu", "2c", 0.25, 0.25, 0.629]], "relaxed_in": "r²SCAN", "starting_structure": "a calculated one from the Alexandria database"}, "ground_state": {"method": "r²SCAN", "program": "our DFT code", "energy_above_hull_meV_per_atom": 30, "magnetic_order": "ferromagnetic", "kind_of_order_is_decided_in_this_method": false}, "notes_on_the_results": {"notes": ["At Cu, a coarser mesh of k-points changes the gradient by 20%.", "By Löwdin's projections, Cu's d orbitals hold 9.78 electrons, and dxy + dx²−y² − (dxz + dyz)/2 − dz² is +0.01, with z along the axis of Vzz. These counts move charge from anions to cations, so they compare only between sites with like neighbours, and to about 0.03 electron. A positive imbalance makes Vzz more positive, but uneven p orbitals, which aren't counted, often outweigh it.", "At Ni, a coarser mesh of k-points may change the gradient by up to a quarter, or by 0.04 × 10²¹ V/m² where it is small.", "The remaining notes are on the crystal's structure and ground state.", "The magnetic order is undecided, since the lowest states are too close to rank with confidence."]}, "run_times": {"this_property": ["Our DFT code, r²SCAN single point with electric field gradients, 2 runs (4 atoms, spin-polarised): 21 s (8,464 k-points) and 80 s (22,528 k-points) on 16 vCPUs (AMD EPYC).", "Our DFT code, r²SCAN single point (4 atoms, 4,704 k-points, spin-polarised): 62 s on 4 vCPUs (AMD EPYC).", "Together these used 31 vCPU-minutes."]}}